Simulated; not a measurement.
{"material": "amorphous Zr₇₇Si₂₃ oxide", "family": "amorphous high-κ oxides", "design": {"base": "Zr", "second": "Si", "second_percent": 23, "third": null, "third_percent": 0, "fourth": null, "fourth_percent": 0, "nitrogen": 0}, "nominal_atomic_percent": {"O": 66.67, "Si": 7.67, "Zr": 25.67}, "method": "One cell of this glass, which learned potentials quenched from the melt and DFT then relaxed. One cell's values scatter about the glass's. Springs kept the hot anions from pairing. So fast a quench leaves more disorder than a real glass has, and the composition may really crystallise or unmix. VASP then calculated the cells in r²SCAN+rVV10 at one k-point, without spin. A cell counts as relaxed if no force is over 0.15 eV/Å. A learned potential proposes how the ions follow a strain or a field, and directions in which it slides are pinned. That can leave one cell's modulus a fifth too high. The moduli are Voigt's averages, an upper bound. Neighbours are counted within 1.32 times the cation's usual distance to its three nearest anions, and their means are over the cations. The mean bond length averages each kind of bond's median. The formation energy is from the elements' crystals and molecules, whose runs had their own cutoff and k-meshes, with no correction. The electrons' responses are plain r²SCAN's. The spectrum is of independent electrons on a finer mesh, with the empty bands raised by HSE06's shift. Tauc's line is fitted where α is 30,000 to 200,000 per cm, and no gap is given where it ends well below the cells' lowest transitions. The index is at 633 nm, from ε∞ in a finite field, with that spectrum's dispersion.", "check_against_measurements": {"summary": "Against measurements on dense films and bulk glasses of oxides and oxynitrides, this method's mean error, and its root-mean-square error in a change, were: density 1% low and 5% (45 cases); Young's modulus 18% low and 21% (29 cases); index 1% high and 3% (34 cases); dielectric constant κ 3% low and 37% (76 cases); Tauc gap 13% low and 23% (31 cases, and 1 with no value). Over amorphous materials of all sorts, they were 1% high and 2% for 50 bond lengths, and 1% high and 13% for 53 coordination numbers. No formation energy or thermal conductivity was compared.", "properties": {"density": {"bar": "met", "least_change_taken_as_resolved": "12%"}, "Young's modulus": {"bar": "missed, with an error in a change of 21% (23% among films), against a bar of 11% and 64% for predicting no change", "least_change_taken_as_resolved": "26%"}, "refractive index": {"bar": "missed, with an error in a change of 4.1% among films, against a bar of 3.5% and 19% for predicting no change", "least_change_taken_as_resolved": "7%"}, "dielectric constant κ": {"bar": "missed, with an error in a change of 37% (45% among films), against a bar of 15% and 90% for predicting no change", "least_change_taken_as_resolved": "57%"}, "Tauc gap": {"bar": "missed, with an error in a change of 23%, against a bar of 9% and 39% for predicting no change", "least_change_taken_as_resolved": "26%"}, "mean bond length": {"bar": "missed, with an error in a change of 2.7% among films, against a bar of 2% and 22% for predicting no change", "least_change_taken_as_resolved": "4%"}, "mean coordination number": {"bar": "missed, with an error in a change of 13% (15% among films), against a bar of 10% and 69% for predicting no change", "least_change_taken_as_resolved": "17%"}}}, "known_limit": "In the comparison with measurements, five of nine films with much La or Zr had a calculated κ of 1.6 to 1.8 times the measured one, though two of LaLuO₃ had a third too little. So a rise in κ that comes from adding either may not be real.", "atoms_in_the_cell": {"O": 68, "Si": 8, "Zr": 26}, "density_g_per_cm3": 4.471, "youngs_modulus_gpa": 109.055, "mean_coordination": 5.706, "mean_bond_length_angstrom": 2.037, "formation_energy_ev_per_atom": -3.469, "static_dielectric_constant": 15.219, "refractive_index": 1.98, "tauc_gap_ev": 5.435, "bulk_modulus_gpa": 107.465, "shear_modulus_gpa": 40.971, "electronic_dielectric_constant": 3.806, "hse06_gap_between_levels_at_gamma_ev": 5.344, "failures": [], "structure_from_the_learned_potential": {"cubic_cell_side_angstrom": 11.114, "positions_angstrom": {"O": [[3.166, 1.313, 7.538], [5.161, 4.404, 10.176], [9.146, 9.445, 1.679], [3.59, 6.716, 6.665], [11.094, 10.433, 7.723], [6.945, 10.832, 2.794], [8.731, 1.011, 0.844], [7.353, 3.595, 9.229], [8.669, 5.862, 6.7], [8.307, 7.086, 1.598], [5.004, 3.767, 3.915], [3.669, 4.168, 8.071], [10.055, 7.321, 4.082], [0.352, 1.369, 1.343], [5.742, 2.098, 7.636], [5.094, 8.66, 8.743], [5.353, 10.752, 7.093], [6.936, 8.537, 3.726], [3.175, 5.89, 0.603], [7.545, 10.305, 5.878], [8.297, 2.958, 6.687], [2.835, 5.589, 3.451], [1.098, 4.294, 0.411], [2.77, 9.2, 6.758], [2.881, 3.486, 5.427], [9.626, 0.801, 6.132], [1.519, 3.387, 9.066], [9.92, 9.603, 10.016], [8.984, 4.188, 4.498], [8.214, 8.068, 8.157], [6.162, 2.282, 0.11], [4.874, 6.81, 4.09], [10.08, 2.855, 9.712], [5.966, 10.634, 0.448], [10.754, 1.882, 3.749], [5.356, 7.815, 1.627], [0.781, 1.587, 6.369], [2.104, 6.205, 9.26], [4.856, 1.531, 2.211], [6.568, 7.43, 6.052], [1.18, 6.921, 1.984], [4.631, 9.292, 4.949], [2.785, 8.487, 0.624], [7.452, 4.621, 0.553], [6.517, 6.036, 8.244], [0.526, 0.259, 10.147], [2.027, 0.634, 3.456], [7.46, 3.142, 2.783], [7.2, 5.818, 3.914], [3.063, 2.513, 10.909], [4.135, 0.633, 4.828], [1.185, 8.727, 9.309], [0.374, 4.586, 4.435], [2.842, 10.997, 0.994], [5.756, 4.655, 6.079], [2.779, 9.1, 3.041], [4.703, 0.401, 9.45], [10.216, 5.366, 2.124], [0.572, 9.616, 1.612], [9.306, 5.788, 9.391], [10.64, 7.355, 0.047], [6.716, 1.571, 5.021], [0.482, 6.908, 6.588], [10.823, 4.028, 6.952], [7.305, 8.584, 10.716], [1.943, 2.951, 2.72], [0.718, 10.297, 5.268], [7.631, 0.078, 8.752]], "Si": [[0.923, 1.644, 2.843], [11.112, 0.129, 6.33], [2.195, 9.673, 1.596], [6.589, 3.746, 10.672], [7.548, 6.855, 7.326], [4.669, 0.886, 7.882], [0.191, 10.05, 9.251], [6.44, 7.167, 4.378]], "Zr": [[6.985, 8.98, 1.647], [9.274, 4.108, 8.416], [10.187, 10.844, 0.671], [7.063, 1.452, 1.788], [1.907, 7.519, 7.641], [10.169, 2.802, 5.447], [8.287, 5.107, 2.299], [2.72, 10.243, 4.816], [6.133, 10.644, 4.632], [4.731, 8.528, 6.845], [8.931, 7.624, 10.043], [3.64, 7.142, 2.221], [10.305, 5.914, 5.406], [0.645, 2.514, 10.641], [3.949, 5.207, 5.136], [7.619, 0.866, 6.95], [6.305, 10.007, 9.607], [2.08, 2.926, 7.208], [1.496, 7.133, 10.96], [5.674, 4.201, 8.042], [10.252, 7.709, 2.138], [1.078, 4.905, 2.525], [6.986, 3.562, 4.811], [3.056, 4.439, 10.18], [4.289, 1.004, 0.292], [3.713, 2.245, 3.712]]}}, "structure_relaxed_by_dft": {"cubic_cell_side_angstrom": 11.102, "positions_angstrom": {"O": [[3.139, 1.304, 7.509], [5.15, 4.394, 10.16], [9.135, 9.444, 1.693], [3.578, 6.697, 6.655], [11.071, 10.418, 7.716], [6.935, 10.833, 2.788], [8.724, 1.023, 0.844], [7.343, 3.598, 9.207], [8.658, 5.84, 6.713], [8.324, 7.09, 1.529], [5.007, 3.764, 3.906], [3.651, 4.161, 8.056], [10.029, 7.305, 4.06], [0.358, 1.346, 1.343], [5.724, 2.097, 7.607], [5.069, 8.649, 8.746], [5.337, 10.738, 7.075], [6.943, 8.54, 3.726], [3.181, 5.902, 0.582], [7.542, 10.287, 5.887], [8.293, 2.957, 6.677], [2.848, 5.568, 3.427], [1.103, 4.281, 0.421], [2.772, 9.186, 6.763], [2.886, 3.471, 5.412], [9.61, 0.788, 6.116], [1.507, 3.382, 9.053], [9.906, 9.579, 10.02], [8.986, 4.19, 4.496], [8.197, 8.053, 8.194], [6.17, 2.28, 0.103], [4.876, 6.805, 4.1], [10.074, 2.842, 9.704], [5.949, 10.646, 0.453], [10.73, 1.871, 3.739], [5.364, 7.811, 1.64], [0.779, 1.568, 6.341], [2.082, 6.19, 9.241], [4.853, 1.546, 2.203], [6.579, 7.428, 6.053], [1.201, 6.921, 1.985], [4.63, 9.265, 4.947], [2.792, 8.492, 0.63], [7.432, 4.639, 0.544], [6.482, 6.039, 8.237], [0.529, 0.254, 10.139], [2.023, 0.621, 3.47], [7.453, 3.167, 2.776], [7.212, 5.83, 3.907], [3.048, 2.512, 10.887], [4.141, 0.624, 4.82], [1.189, 8.716, 9.303], [0.387, 4.585, 4.432], [2.833, 11.002, 1.011], [5.76, 4.661, 6.067], [2.786, 9.09, 3.045], [4.689, 0.41, 9.431], [10.219, 5.356, 2.106], [0.568, 9.598, 1.626], [9.279, 5.771, 9.403], [10.645, 7.347, 0.054], [6.716, 1.566, 5.005], [0.462, 6.887, 6.584], [10.827, 4.004, 6.945], [7.277, 8.607, 10.712], [1.938, 2.937, 2.722], [0.716, 10.258, 5.257], [7.618, 0.102, 8.754]], "Si": [[0.922, 1.629, 2.843], [11.094, 0.109, 6.312], [2.195, 9.672, 1.607], [6.58, 3.749, 10.652], [7.546, 6.848, 7.339], [4.645, 0.888, 7.858], [0.185, 10.032, 9.244], [6.443, 7.172, 4.381]], "Zr": [[6.975, 8.995, 1.647], [9.269, 4.097, 8.409], [10.163, 10.831, 0.67], [7.055, 1.469, 1.794], [1.899, 7.505, 7.629], [10.158, 2.786, 5.438], [8.288, 5.121, 2.284], [2.729, 10.221, 4.823], [6.138, 10.623, 4.632], [4.728, 8.503, 6.846], [8.901, 7.59, 10.097], [3.644, 7.136, 2.223], [10.282, 5.901, 5.389], [0.662, 2.493, 10.633], [3.949, 5.198, 5.119], [7.616, 0.87, 6.948], [6.286, 10.008, 9.596], [2.053, 2.932, 7.191], [1.511, 7.142, 10.941], [5.656, 4.2, 8.022], [10.27, 7.722, 2.132], [1.081, 4.895, 2.51], [6.989, 3.562, 4.805], [3.05, 4.446, 10.159], [4.283, 1.014, 0.29], [3.705, 2.239, 3.716]]}}, "run_times": ["melt and quench on the learned potential PET-MAD-S 1.6 (with VASP's single points, to correct its pressure), 6 runs (99 to 102 atoms): 4,389 to 7,127 s each on 4 vCPUs (AMD EPYC, Intel Xeon).", "r²SCAN+rVV10 relaxation in VASP, 6 runs (99 to 102 atoms): 283 to 788 s each on 16 vCPUs (AMD EPYC, Intel Xeon).", "r²SCAN response to a field in VASP, 4 runs (99 to 102 atoms): 1,019 to 4,152 s each on 16 vCPUs (AMD EPYC, Intel Xeon).", "r²SCAN+rVV10 force constants in VASP, 4 runs (99 to 102 atoms): 545 to 975 s each on 16 vCPUs (AMD EPYC).", "r²SCAN+rVV10 elastic constants in VASP, 6 runs (99 to 102 atoms): 671 to 5,325 s each on 16 vCPUs (AMD EPYC, Intel Xeon).", "HSE06 levels in VASP, 4 runs (99 to 102 atoms): 282 to 340 s each on 16 vCPUs (AMD EPYC).", "r²SCAN optical spectrum in VASP, 4 runs (99 to 102 atoms): 552 to 1,048 s each on 16 vCPUs (AMD EPYC, Intel Xeon)."]}